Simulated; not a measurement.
{"formula": "CaNi2Al9", "space_group": "P6/mmm", "property": "plasma frequency and Fermi velocity", "method": {"name": "r²SCAN", "program": "The DFT code and BoltzTraP2 26.3.1", "known_error": "In our tests on 28 metals, its plasma frequencies missed the measured ones by 13% in the median and were mostly too high, most of all in the magnets Fe and FeSn, at 1.7 and 2.6 times the measured."}, "notes": ["BoltzTraP2 interpolated the bands from 594 irreducible k-points. The sums over the Fermi surface are at 300 K, without spin–orbit coupling. The plasma frequency is Drude's, unscreened. All electrons are taken to have one mean free path λ, which isn't calculated. Correlations that make electrons heavier are left out."], "values": {"plasma_frequency_eV": 4.36, "rms_fermi_velocity_1e5_m_per_s": 6.32, "resistivity_times_mean_free_path_1e-16_ohm_m2": 17.7, "lowest_plasma_frequency_eV": 4.02, "highest_plasma_frequency_eV": 4.98, "resistivity_times_mean_free_path_along_best_axis_1e-16_ohm_m2": 14.6, "resistivity_times_mean_free_path_along_worst_axis_1e-16_ohm_m2": 19.9}, "structure": {"cell": {"a": 7.846, "c": 3.863}, "sites": [["Ca", "1a", 0, 0, 0], ["Ni", "2c", "1/3", "2/3", 0], ["Al", "3f", 0.5, 0, 0], ["Al", "6m", 0.211, 0.422, 0.5]], "relaxed_in": "r²SCAN", "starting_structure": "a calculated one from the Alexandria database"}, "ground_state": {"method": "r²SCAN", "program": "dft", "energy_above_hull_meV_per_atom": 9, "magnetic_order": "none"}, "notes_on_the_results": {"notes": ["The plasma frequency is 4.02 eV in the ab plane and 4.98 along c, with a root mean square of 4.36. On their own k-mesh, these sums have 0.31 states per eV and atom at the Fermi level.", "The resistivity times λ is 19.9 × 10⁻¹⁶ Ω m² in the ab plane and 14.6 along c, with a harmonic mean of 17.7."]}, "run_times": {"this_property": ["r²SCAN single point with band energies (12 atoms, 250 k-points, bands at 49 k-points): 16 s on 4 vCPUs (AMD EPYC).", "r²SCAN single point with band energies, 6 runs (12 atoms, 250 k-points): from 7 s (bands at 108 k-points) to 14 s (bands at 320 k-points) on 16 vCPUs (AMD EPYC), summing to 63 s.", "BoltzTraP2, band interpolation and Boltzmann transport, 4 runs (12 atoms, 8 bands): from 6 s (49 irreducible k-points) to 9 s (594 irreducible k-points) on 4 vCPUs (AMD EPYC), summing to 28 s.", "Together these used 20 vCPU-minutes."]}}